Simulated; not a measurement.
{"property": "migration barrier of a dopant or an impurity", "host": "GaSb", "host_structure": "zinc-blende", "guest": "O", "defect": "interstitial O", "charge": 0, "unpaired_electrons": 0, "choice_of_charge": "A rough first look in r²SCAN tried the charges +2, 0 and −2, and set aside +2, for which it had no lowest form that held its carriers. This one was taken as the lowest of the rest over part of the gap. It needn't be the stable one at a given Fermi level.", "definition": "The highest point of the lowest path that was found on which the guest can travel without end in at least one direction, counted from the defect's lowest form (a form is a relaxed local minimum), at a fixed charge and spin. As for diffusion in equilibrium, the path needn't pass through that form, though a guest that starts there has to get out of it first. The guest may take a host atom's site while that atom stays beside it (within 3.3 Å for the lowest form, unless the path has a lower one, and about 4.7 Å on the way, or 0.3 Å more in the larger cell). It leaves out the energy to form the defect, and any trapping at others.", "method": "Plane-wave PAW DFT in our DFT code, on the host's r²SCAN lattice, with the supercell fixed and all atoms free. Forms were relaxed from many starts and joined by climbing-image elastic bands, in r²SCAN at 420 eV, in 64 sites with 2×2×2 k-points. The search then went on from its low forms and hops in 128 sites with one mean-value k-point. In all it took 53 relaxations and 35 bands in r²SCAN. r²SCAN's barrier is from single points on the deciding structures, at 520 eV with 2×2×2 k-points. HSE06's adds to each of those the change from r²SCAN to HSE06 in the 64-site cell, where both relaxed the forms and the bands. HSE06 had no search of its own. The barrier has no spin polarisation. Single points at 420 eV, with the searches' k-points, then tested the lowest form and the highest saddle against r²SCAN's triplet and, if that lay under 2.5 eV above, against a start with opposite spins. Warnings about magnetism can come from those. There is no zero-point, thermal, spin–orbit or added dispersion term.", "known_errors": "Against measured barriers of interstitials, r²SCAN missed 13 in covalent semiconductors, mostly silicon, by 0.11 eV on average (at worst 0.75 too low); 5 of H, Li and He in TiO₂, SnO₂ and In₂O₃ by 0.42 eV on average (at worst 1.15 too low); and 10 loosely measured ones, most in nitrides, by 0.43 eV on average (at worst 1.15 too low). HSE06 did about as well. None was of a halogen or in HfO₂, ZrO₂ or Al₂O₃, and a measured barrier can include trapping or be along a harder direction. The search can miss a lower form or path. A second one, with other random starts and twice the effort, moved 3 of 97 barriers by over 0.1 eV. VASP, on the same structures, came within 0.02 eV of 18 r²SCAN barriers of closed-shell defects in hosts with a gap, on average, and 0.11 at worst.", "migration_barrier_eV": {"r2SCAN": 1.33, "HSE06": 1.45}, "r2SCAN_barrier_is_for_travel": "in all three dimensions", "directions": {"about": "These are r²SCAN's as relaxed, and those by extent count from form A. Directions and planes are in the conventional cell, and stand for their equivalents, which together may span more dimensions than one path does. All but the lowest had a lighter search, and so are upper bounds.", "r2SCAN_barriers_by_extent_of_travel_eV": {"in all three dimensions": 1.41}}, "path": {"about": "Structures and energies here are r²SCAN's as relaxed, before the final single points, and energies count from form A. A letter stands for all of a form's copies by symmetry, and a hop may be taken either way. Up to five of the lowest forms are listed, with those on the path. Other atoms than those named may lie well off their sites. A hop's end can differ from its form's energy, since with few k-points the copies do, and since nearly alike structures count as one form.", "forms": {"A": {"r2SCAN_energy_eV": 0.0, "is": "O between the sites. Nearest to the guest are 1 Ga at 1.81 Å and 1 Sb at 1.93 Å."}, "B": {"r2SCAN_energy_eV": 0.23, "is": "O between the sites. Nearest to the guest are 1 Ga at 1.81 Å and 1 Sb at 1.94 Å."}, "C": {"r2SCAN_energy_eV": 1.31, "is": "O between the sites. Nearest to the guest are 3 Ga at 1.94 to 1.96 Å."}, "D": {"r2SCAN_energy_eV": 1.81, "is": "O between the sites. Nearest to the guest are 2 Sb at 2.05 to 2.08 Å."}}, "hops": [{"hop": 1, "between": ["A", "A"], "largest_moves": "O by 1.4 Å", "r2SCAN_energies_along_it_eV": [0.25, 0.43, 1.41, 0.3, 0.01], "is_the_highest": true}, {"hop": 2, "between": ["A", "A"], "largest_moves": "O by 1.6 Å", "r2SCAN_energies_along_it_eV": [0.25, 0.25, 0.36, 0.71, 1.21, 0.75, 0.38, 0.25, 0.25]}, {"hop": 3, "between": ["A", "A"], "largest_moves": "O by 1.1 Å", "r2SCAN_energies_along_it_eV": [0.25, 0.24, 0.25, 0.24, 0.25]}], "a_sequence_of_hops_that_repeats": [1, 2, 3], "at_the_highest_saddle": "Nearest to the guest are 1 Ga at 1.82 Å and 1 Sb at 2.24 Å."}, "r2SCAN_as_relaxed_by_sites_in_the_supercell_eV": {"64": 1.32, "128": 1.41, "64, for the larger cell's form and saddle": 1.32}, "structures": {"about": "The cells are the host's r²SCAN ones. The atoms are those within 4.5 Å of the guest, in Å from it, as r²SCAN relaxed them. The saddle needn't lie beside the lowest form.", "space_group": "F-43m (216)", "conventional_cell_ang": [[6.132, 0.0, 0.0], [0.0, 6.132, 0.0], [0.0, 0.0, 6.132]], "supercell_ang": [[0.0, 12.265, 12.265], [12.265, 0.0, 12.265], [12.265, 12.265, 0.0]], "lowest_form": ["O 0.00 0.00 0.00", "Ga 0.67 -0.77 -1.49", "Sb -1.37 1.26 0.51", "Sb 2.12 -2.24 0.13", "Ga 0.40 2.67 1.85", "Ga -2.78 -0.53 1.83", "Sb 2.00 0.99 -2.93", "Sb -1.10 -2.09 -2.90", "Sb 1.94 0.98 3.19", "Ga 3.49 -0.57 1.67", "Ga -2.65 2.54 -1.42", "Sb -1.09 -2.05 3.20", "Ga 0.45 -3.60 1.67", "Ga 3.48 2.50 -1.35", "Sb 1.95 4.05 0.18"], "highest_saddle": ["O 0.00 0.00 0.00", "Ga 0.01 0.03 -1.82", "Sb 1.58 -1.56 0.25", "Sb -1.60 1.62 0.24", "Ga 0.03 -3.07 1.72", "Ga 3.09 0.00 1.71", "Ga -3.10 0.07 1.71", "Ga -0.04 3.12 1.71", "Sb -1.61 -1.57 -3.04", "Sb 1.61 1.64 -3.04", "Sb -1.53 -1.49 3.19", "Sb 1.52 1.56 3.19"]}, "warnings_in_any_run_including_those_set_aside": {"cutoff_below_recommended": "The cutoff of 420 eV is below the recommended 500 eV.", "lost_moment": "An atom or the cell lost its initial magnetic moment.", "neb_end_point": "The last end point has a residual force of 0.113 eV/Å, so the barrier from this end point is underestimated."}, "run_times": ["a first look at one charge, with several r²SCAN relaxations side by side, in our DFT code (65 atoms): 1,220 s on 16 vCPUs (AMD EPYC).", "a stretch of the search, which is many r²SCAN relaxations and elastic bands, in our DFT code, 4 runs (65 to 129 atoms): 3,358 to 6,536 s each on 16 vCPUs (AMD EPYC).", "r²SCAN single point, in our DFT code, 2 runs (65 atoms): 101 to 111 s each on 16 vCPUs (AMD EPYC).", "r²SCAN single point, at the higher cutoff and on the finer mesh, in our DFT code, 2 runs (129 atoms): 249 to 266 s each on 16 vCPUs (AMD EPYC).", "relaxations in r²SCAN and then in HSE06, in our DFT code (65 atoms): 431 s on 16 vCPUs (AMD EPYC).", "elastic bands in r²SCAN and then in HSE06, with their ends' relaxations, in our DFT code (65 atoms): 955 s on 32 vCPUs (AMD EPYC).", "HSE06 single point, in our DFT code (65 atoms): 335 s on 16 vCPUs (AMD EPYC).", "r²SCAN single points that test a closed shell against spin-polarised states, in our DFT code (129 atoms): 497 s on 16 vCPUs (AMD EPYC).", "r²SCAN and HSE06 single points that test a closed shell against spin-polarised states, in our DFT code, 2 runs (65 atoms): 2,320 to 2,693 s each on 16 vCPUs (AMD EPYC)."]}